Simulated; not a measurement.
{"formula": "Ag2GeO4", "space_group": "Fddd", "property": "band gap", "method": {"name": "HSE06, without phonons or spin–orbit coupling", "program": "dft", "known_error": "We have no test on such magnets, and in our tests on 44 magnetic insulators of 3d metals HSE06 missed the measured gap by 0.7 eV on average."}, "notes": ["HSE06's band edges were sought on its k-mesh, at points where the ground state's bands lie at or near their edges, and where its own levels pointed to a narrower gap. So a place that symmetry doesn't fix is usually taken from those bands, and is only rough.", "Coordinates of k are in the reciprocal axes of the conventional cell.", "The remaining notes are on the crystal's structure and ground state.", "r²SCAN can choose the wrong magnetic order, or give one to a crystal that really has none."], "values": {"band_gap_eV": 1.56, "gap_type": "direct", "valence_top_at": "near k = (0.5, 0, 0.47)", "conduction_bottom_at": "near k = (0.5, 0, 0.47)", "least_direct_gap_eV": 1.56, "sizes_of_the_largest_moments_within_atomic_spheres_μB": {"Ag": 0.49}}, "structure": {"origin_choice": 2, "cell": {"a": 5.96, "b": 10.215, "c": 11.93}, "sites": [["Ag", "16f", 0.125, 0.4713, 0.125], ["Ge", "8a", 0.125, 0.125, 0.125], ["O", "32h", 0.0436, 0.266, 0.4531]], "relaxed_in": "r²SCAN", "starting_structure": "a calculated one from the Alexandria database"}, "ground_state": {"method": "r²SCAN", "program": "dft", "energy_above_hull_meV_per_atom": 75, "band_gap_eV": 0.2, "magnetic_order": "antiferromagnetic"}, "run_times": {"this_property": ["HSE06 single point with band energies, 2 runs (14 atoms, 45 k-points, spin-polarised): 1.8 min (bands at 14 k-points) and 2.5 min (bands at 7 k-points) on 16 vCPUs (Intel Xeon)."]}}